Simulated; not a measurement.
{"formula": "MnFe6B2", "space_group": "Immm", "property": "relaxed structure and formation energy", "method": {"name": "r²SCAN", "program": "dft", "known_error": "On magnetic metals in our tests, it missed measured formation enthalpies by 0.08 eV per atom and volumes by 2% on average. Its competing phases and elements may have used any of our builds. Put on one zero, their energies agreed within 0.13 meV per atom in nine of ten, but about one magnetic run in fifty ended in another state."}, "notes": ["A learned potential took the relaxation's first steps, and DFT finished it. No distortion of lower symmetry was looked for, except any that an order of spins or orbitals brings, so the crystal may be unstable against one.", "The hull is built from a list of measured and predicted phases of these elements, in the same method. Most of those were relaxed by a learned potential and then loosely by DFT, which in a few left the potential's cell as it was.", "In our tests the cohesive energies of 22 transition metals missed by 0.4 eV per atom on average, and a compound carries its elements' errors in proportion.", "The states at the Fermi level are averaged over about 0.1 eV.", "A label such as Mn1 counts that element's sites, in the structure's order.", "Our list of phases has no other structure of this formula, so none was compared.", "r²SCAN puts the magnetic metals Cr, Fe and Co too low in energy beside many of their compounds, so one that has been made can seem unstable, most of all where that element is among its competing phases. In our tests, the formation energies of CoSb, Co₂P, Zr₂Co, HfCo₂, FeGe, FeSi and Cr₃Si lay about 0.1 to 0.2 eV per atom above measured ones, but those of Pt's alloys with Cr or Fe (CrPt₃, FePt, FePt₃ and Fe₃Pt) lay about as far below.", "r²SCAN can give a metal moments that are too large, or that the real one lacks, and can choose the wrong order."], "structure": {"cell": {"a": 6.776, "b": 6.996, "c": 7.882}, "sites": [["Mn", "2a", 0, 0, 0], ["Mn", "2c", 0.5, 0.5, 0], ["Fe", "8l", 0, 0.217, 0.246], ["Fe", "8m", 0.2999, 0, 0.3193], ["Fe", "8n", 0.2904, 0.1966, 0], ["B", "4g", 0, 0.3438, 0], ["B", "4j", 0.5, 0, 0.1122]], "relaxed_in": "r²SCAN", "before_relaxation": {"source": "a calculated one from the Alexandria database", "space_group": "Immm", "cell": {"a": 6.702, "b": 6.83, "c": 7.721}, "sites": [["Mn", "2a", 0, 0, 0], ["Mn", "2c", 0.5, 0.5, 0], ["Fe", "8l", 0, 0.208, 0.2477], ["Fe", "8m", 0.2998, 0, 0.323], ["Fe", "8n", 0.2945, 0.1941, 0], ["B", "4g", 0, 0.344, 0], ["B", "4j", 0.5, 0, 0.1171]]}}, "values": {"formation_energy_eV_per_atom": -0.037, "energy_above_hull_meV_per_atom": 148, "cohesive_energy_eV_per_atom": 4.88, "band_gap_eV": 0.0, "states_at_fermi_level_per_eV_per_atom": 0.51, "unenhanced_sommerfeld_coefficient_mJ_per_K2_per_mol_of_atoms": 1.2, "density_g_per_cm3": 7.32, "volume_Å3_per_atom": 10.38, "magnetic_order": "ferromagnetic", "kind_of_order_is_decided_in_this_method": true, "net_moment_μB_per_formula_unit": 17.76, "dimensions_of_bonding": 3, "is_polar": false, "nearest_neighbours_Å": {"B–B": 1.77, "Fe–B": 2.12, "Mn–Fe": 2.4}, "neighbours": {"Mn1": "8 Fe (4 at 2.40 and 4 at 2.46 Å) and 2 B at 2.41 Å", "Mn2": "12 Fe (4 at 2.48, 4 at 2.51 and 4 at 2.55 Å) [icosahedron]", "Fe1": "2 B at 2.13 and 2.27 Å, 8 Fe at 2.45 to 2.77 Å and 2 Mn at 2.46 and 2.51 Å", "Fe2": "3 B (1 at 2.12 and 2 at 2.25 Å), 10 Fe at 2.45 to 2.87 Å and 1 Mn at 2.48 Å", "Fe3": "3 B (2 at 2.17 and 1 at 2.22 Å), 2 Mn at 2.40 and 2.55 Å and 10 Fe at 2.53 to 2.87 Å", "B1": "8 Fe (2 at 2.13, 2 at 2.22 and 4 at 2.25 Å), 1 B at 2.19 Å and 1 Mn at 2.41 Å", "B2": "1 B at 1.77 Å and 8 Fe (2 at 2.12, 4 at 2.17 and 2 at 2.27 Å)"}, "shortest_distances_of_other_pairs_Å": {"Mn–Mn": 3.94}, "lowest_mixture_of_other_formulas": [{"formula": "Fe", "share_of_atoms": 0.444}, {"formula": "Fe2B", "space_group": "I4/mcm", "share_of_atoms": 0.333, "formation_energy_eV_per_atom": -0.243, "structure_is_from": "the Materials Project"}, {"formula": "MnB", "space_group": "Pnma", "share_of_atoms": 0.222, "formation_energy_eV_per_atom": -0.468, "structure_is_from": "the Materials Project"}], "energy_above_that_mixture_meV_per_atom": 148}, "notes_on_the_results": {"notes": ["The formation energy is relative to antiferromagnetic δ-Mn (lower in r²SCAN than its usual form), ferromagnetic bcc Fe and α-rhombohedral B."]}, "run_times": {"relaxation_and_ground_state": ["The learned potential PET-OMat, first guess at the structure, which DFT may not use (18 atoms): 7 s on 4 vCPUs (Intel Xeon).", "r²SCAN single point, 24 runs (spin-polarised): from 12 s (18 atoms, 4×4×4 k-mesh) to 2.7 min (36 atoms, 128 k-points, light settings) on 4 vCPUs, summing to 23 min.", "r²SCAN single point, 10 runs (spin-polarised, light settings): from 11 s (18 atoms, 6×6×6 k-mesh) to 56 s (36 atoms, 128 k-points) on 16 vCPUs, summing to 4.0 min.", "r²SCAN single point, 3 runs (36 atoms, 128 k-points, spin-polarised, light settings): 3 s each on one H100 GPU, summing to 10 s.", "r²SCAN relaxation, 4 runs (18 atoms, 6×6×6 k-mesh, spin-polarised): from 84 s (7 steps) to 3.3 min (9 steps) on 4 vCPUs (Intel Xeon), summing to 9.2 min.", "r²SCAN single point (18 atoms, 256 k-points, spin-polarised, light settings): 75 s on 4 vCPUs (AMD EPYC 9R45).", "r²SCAN single point with band energies (18 atoms, 500 k-points, bands at 244 k-points, spin-polarised): 4 s on one H100 GPU.", "Together these used 3.3 vCPU-hours and 14 s of an H100."]}}